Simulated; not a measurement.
{"formula": "CuFeSe4", "space_group": "P2/m", "property": "magnetic moments under pressure", "method": {"name": "r²SCAN, from cells of slightly less and more volume with the shape and atoms relaxed, at 0 K", "program": "dft", "known_error": "In our tests of r²SCAN on three strongly magnetic metals, the net moment's fall with pressure was within 12% of the measured one in two of them, but three times too small in YFe₂, and in 29 crystals whose d ln m/d ln V was 1 or more, another meta-GGA found no magnetic order in half, and typically differed by a factor of two in the rest."}, "notes": ["The remaining notes are on the crystal's structure and ground state.", "Without a U, r²SCAN can turn an insulating sulfide or selenide with moments into a metal, as r²SCAN did GaV₄S₈ in our tests, though most such metals had no gap in HSE06 either.", "r²SCAN can give a metal moments that are too large, or that the real one lacks, and can choose the wrong order."], "values": {"log_moment_slope_with_log_volume": 0.89, "hydrostatic_bulk_modulus_GPa": 66.5}, "structure": {"cell": {"a": 5.084, "b": 3.766, "c": 6.121, "beta": 90.21}, "sites": [["Cu", "1a", 0, 0, 0], ["Fe", "1h", 0.5, 0.5, 0.5], ["Se", "2m", 0.1902, 0, 0.6166], ["Se", "2n", 0.3173, 0.5, 0.1215]], "relaxed_in": "r²SCAN", "starting_structure": "a calculated one from the Open Quantum Materials Database"}, "ground_state": {"method": "r²SCAN", "program": "dft", "energy_above_hull_meV_per_atom": 53, "magnetic_order": "ferromagnetic"}, "notes_on_the_results": {"notes": ["With 2% less and more volume (steps of 0.02 in ln V), and the shape and atoms relaxed, in the same magnetic order, the pressure changes by +1.39 and −1.27 GPa, which is a bulk modulus of 66.5 GPa. Each 1% of volume changes a by 0.22%, b by 0.48% and c by 0.30%, and the angles too.", "The integral of the spin density's size, which is 0.60 μB per atom, changes by −1.84% when squeezed and by +1.71% when stretched, so d ln m/d ln V is 0.89. The net moment changes by −0.036 and +0.035 μB per formula unit."]}, "run_times": {"this_property": ["r²SCAN relaxation in a fixed cell, 9 runs (6 atoms, 720 k-points, spin-polarised): from 24 s to 61 s (both of those: 3 steps) on 16 vCPUs, summing to 6.1 min."]}}